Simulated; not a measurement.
{"formula": "Ce2HfTaN5", "space_group": "Cmc2_1", "property": "magnetic ground state among collinear orders", "method": {"name": "r²SCAN", "program": "dft", "known_error": "On compounds of Ce, Yb and the actinides in our tests, it told rightly whether a magnet has a net moment or is an antiferromagnet in 29 of 41, and gave moments to 30 of 43 that have no magnetic order. Its competing phases and elements may have used any of our builds. Put on one zero, their energies agreed within 0.13 meV per atom in nine of ten, but about one magnetic run in fifty ended in another state."}, "notes": ["The moments are spins alone, and a site's is that within a sphere whose radius is about 0.4 of its atom's shortest bond.", "A label such as Ce1 counts that element's sites, in the structure's order.", "The values with spin–orbit coupling rest on a further run, with no atom moved and the spins started along c. All the others leave it out. A small change in Ce's spin doesn't show that the coupling matters little.", "r²SCAN leaves the 4f electron of trivalent Ce at the Fermi level, which can make an insulator a metal. A partly filled 4f shell has several states in r²SCAN, and a calculation can end in one that is up to 0.1 eV per atom above the lowest.", "r²SCAN can give a metal moments that are too large, or that the real one lacks, and can choose the wrong order.", "The moment on Ce is the spin alone, without the orbital moment, which opposes the spin and is usually larger."], "caution": "Some of these results are doubtful; see the notes after them.", "structure": {"cell": {"a": 3.394, "b": 13.647, "c": 10.743}, "sites": [["Ce", "4a", 0, 0.1135, 0], ["Ce", "4a", 0, 0.1439, 0.4177], ["Hf", "4a", 0, 0.2209, 0.6948], ["Ta", "4a", 0, 0.4818, 0.2333], ["N", "4a", 0, 0.0571, 0.6522], ["N", "4a", 0, 0.2778, 0.0506], ["N", "4a", 0, 0.3099, 0.3185], ["N", "4a", 0, 0.3769, 0.6914], ["N", "4a", 0, 0.4949, 0.9107]], "relaxed_in": "r²SCAN", "starting_structure": "a calculated one from the Alexandria database"}, "values": {"magnetic_order": "antiferromagnetic", "kind_of_order_is_decided_in_this_method": false, "net_moment_μB_per_formula_unit": 0.0, "site_moments_μB": {"Ce1": [0.7, -0.7], "Ce2": [0.79, -0.79], "N2": [0.03, -0.03]}, "with_spin_orbit": {"sizes_of_spin_moments_μB": {"Ce": 0.73}}, "without_it_on_the_same_k_points": {"sizes_of_spin_moments_μB": {"Ce": 0.75}}, "list_of_orders_from_another_structure_or_filling": [{"order": "parallel spins", "energy_meV_per_magnetic_atom": 0}, {"order": "spins opposed in none of the Ce1–Ce1 pairs at 3.41 Å, all of the Ce1–Ce2 pairs at 3.85 Å, none at 4.44 Å, none at 4.95 Å and none at 5.60 Å", "energy_meV_per_magnetic_atom": 1.1}, {"order": "spins opposed in all of the Ce1–Ce1 pairs at 3.41 Å, half of the Ce1–Ce2 pairs at 3.85 Å, all at 4.44 Å, all at 4.95 Å and none at 5.60 Å", "energy_meV_per_magnetic_atom": 1.8}, {"order": "spins opposed in all of the Ce1–Ce1 pairs at 3.41 Å, half of the Ce1–Ce2 pairs at 3.85 Å, none at 4.44 Å, all at 4.95 Å and all at 5.60 Å", "energy_meV_per_magnetic_atom": 5.3}, {"order": "the ground state's order (spins opposed in none of the Ce1–Ce1 pairs at 3.41 Å, none of the Ce1–Ce2 pairs at 3.85 Å, all at 4.44 Å, none at 4.95 Å and all at 5.60 Å)", "energy_meV_per_magnetic_atom": 17.5}]}, "ground_state": {"method": "r²SCAN", "program": "dft", "energy_above_hull_meV_per_atom": 37}, "notes_on_the_results": {"notes": ["By their coarse meshes of k-points, the list's energies can be several meV off.", "The runs in the list of orders had another structure, spin state or filling of the orbitals than the ground state, so their energies don't measure the coupling of its spins.", "The magnetic order is undecided, since the lowest states are too close to rank with confidence. One of them has a net moment of 1.8 μB per formula unit, and the values are for another. Spins are parallel out to 3.82 Å, and opposed in all of the Ce1–Ce2 pairs at 4.51 Å and in none at 4.96 Å. The pairs that N bridges at over 140° are Ce–N–Ce at 4.96 Å (156°), all parallel; and Ce–N–Ce at 5.64 Å (175°), all opposed.", "This is the lowest state found from 16 collinear starts. The list's distances and energies, per Ce, are from rougher runs with fewer k-points, on the structure to which parallel spins first relaxed. With the two compared states relaxed and with the full k-points, this state lies 2.4 meV per Ce below parallel spins. The list leaves out further states, from +6.7 up.", "Parallel spins gain 34 meV per Ce by a distortion that changes the crystal's symmetry, to which an opposed order led, and the comparison allows for that. Much of that gain may come from another filling of the f orbitals, and not from the atoms' moves.", "A distortion to a lower symmetry shifts atoms by up to 0.02 Å, which is averaged out in the structure that is given. Before that averaging, Ce1 has 8 N at 2.31 to 2.84 Å."]}}